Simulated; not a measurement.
{"material": "ZrO2 with Y on 12.5% of the cation sites and compensating vacancies on 3.12% of the O sites, stress-free", "wanted": "its permittivity, stiffness and piezoelectric constants", "series": ["Fluorite oxides with 4 Y on cation sites and 2 anion vacancies, in a cell of 32 formula units, stress-free: the host changes", "ZrO2 with 4 X on cation sites and 2 anion vacancies, in a cell of 32 formula units, stress-free: the element X changes", "ZrO2 with 2n Y on cation sites and n anion vacancies, in a cell of 32 formula units, stress-free: the number n changes", "ZrO2 with 4 Y on cation sites and 2 anion vacancies, in a cell of 32 formula units, stress-free: the dopants' arrangement changes"], "method": "Plane-wave PAW DFT in our DFT code, at 0 K, in a neutral periodic cell of 32 formula units, Zr28Y4O62, with a smooth cutoff centred at 570 eV (510 in HSE06). Structures were searched with the learned potential PET-MAD, and relaxed on the forces of r²SCAN+rVV10. The cations are in one fixed quasi-random arrangement. Vacancies and guest anions are on the lowest sites that a search of each stress-free phase found. The search for the tetragonal phase leans against forms in which Hf and Zr lose their eighth bond, so such a form can lie lower. The cell's edges are relaxed and its angles held, but for the monoclinic one. Values in r²SCAN, PBEsol, LDA and HSE06 are each relaxed again in that functional, on its own lattice. Gaps are between the last filled and the first empty level on four k-points that include Γ, after a search for lower electronic states. Optical permittivities and Born charges are by perturbation theory, on k-points that our DFT code refines. The ions' harmonic response, the stiffness and the Berry phases are by finite differences on the k-point (¼, ¼, ¼), and in HSE06 on those four points.", "definitions": "Permittivities are relative and at fixed strain, stiffnesses are at fixed field, and piezoelectric constants are the proper ones. All are those of one domain, with no part from moving walls, hopping defects or a change of phase. Axes 1, 2 and 3 are x, y and z, which lie along or near each cell's a, b and c. In the polar phase a is the long axis, and c points along the polarisation as counted from the fluorite structure. The tetragonal phase has a cell like the fluorite's, and its fourfold axis is that of its largest shift, which is usually a. d33f is along c, with the plane across it clamped. A mean is a third of the trace. The effective polar frequency is that at which one vibration with all the Born charges' strength would give the ions' part of the permittivity. The shifts are means along axis 3, for a field or a strain along it, and linearity is tested only there. Coordinations are Hoppe's effective ones.", "known_errors": ["Mean errors of r²SCAN+rVV10 against measurements at room temperature, with marks that were set beforehand: monoclinic and polar fluorites' static permittivity, 17% on 4 values (mark 25%); bulk yttria-stabilised zirconia's static permittivity, 21% on 4 values (mark 20%) and 44% on 1 change with doping, which misses; doped tetragonal and cubic films' static permittivity, 41% on 6 values (mark 25%), which misses; yttria-stabilised zirconia's optical permittivity, 9% on 1 value (mark 10%).", "For HfO2 and its alloys alone, the sizes were off by these amounts: static permittivity −31 to +145% (8 values).", "For ZrO2 and its alloys alone, the sizes were off by these amounts: static permittivity −11 to +27% (6 values); optical permittivity +9% (1 value).", "Laboratories differ by up to about half on these permittivities. Stiffnesses, piezoelectric constants, strained films and uncompensated vacancies weren't checked against measurements.", "Against denser k-meshes, in one or two doped cells, the semilocal permittivities, stiffnesses and e33 moved by 0.2% at most, and the shears' e by under 2%, but the one k-point splits tetragonal HfO2's two equal principal values by up to 6%.", "In 16 polar cells VASP, along our DFT code's patterns of shifts, differed on average by 2.9% in the ions' part of ε33, 3.7% in e33 and 0.6% in C33.", "In 3 doped hafnias, the standard deviation between two or three quasi-random arrangements was 0 to 2% in the monoclinic phase's mean static permittivity, 1 to 5% in the polar one's, 18 to 39% in the tetragonal one's and 7 to 43% in e33.", "In 5 doped zirconias, the standard deviation between two or three quasi-random arrangements was 0 to 1% in the monoclinic phase's mean static permittivity, 1 to 10% in the polar one's, 2 to 7% in the tetragonal one's and 3 to 32% in e33."], "doubts": ["Some of these results are doubtful; see the notes after them."], "phases": {"polar orthorhombic (Pca2₁)": {"mean_static_permittivity": {"r²SCAN+rVV10": 25.8, "r²SCAN": 26.1, "PBEsol": 26.8, "LDA": 28.2, "HSE06": 25.0}, "static_permittivity_11_22_33": {"r²SCAN+rVV10": [20.6, 25.2, 31.5], "r²SCAN": [21.1, 26.1, 31.1], "PBEsol": [21.8, 26.9, 31.6], "LDA": [20.6, 25.6, 38.3], "HSE06": [20.4, 25.1, 29.6]}, "mean_optical_permittivity": {"r²SCAN+rVV10": 4.85, "r²SCAN": 4.83, "PBEsol": 5.28, "LDA": 5.27, "HSE06": 4.5}, "e33_C_per_m2": {"r²SCAN+rVV10": -1.02, "r²SCAN": -0.84, "PBEsol": -0.97, "LDA": -0.96, "HSE06": -0.73}, "e31_C_per_m2": {"r²SCAN+rVV10": -0.22, "r²SCAN": -0.59, "PBEsol": -0.25, "LDA": 1.43, "HSE06": -0.7}, "e32_C_per_m2": {"r²SCAN+rVV10": -1.27, "r²SCAN": -1.2, "PBEsol": -1.15, "LDA": -1.11, "HSE06": -1.11}, "e15_C_per_m2": {"r²SCAN+rVV10": 0.04, "r²SCAN": -0.02, "PBEsol": 0.02, "LDA": 0.17, "HSE06": -0.04}, "e24_C_per_m2": {"r²SCAN+rVV10": 0.79, "r²SCAN": 0.76, "PBEsol": 0.81, "LDA": 0.92, "HSE06": 0.69}, "d33_pm_per_V": {"r²SCAN+rVV10": -2.0, "r²SCAN": -1.2, "PBEsol": -2.0, "LDA": -3.4, "HSE06": -0.8}, "d31_pm_per_V": {"r²SCAN+rVV10": 1.5, "r²SCAN": -0.2, "PBEsol": 1.3, "LDA": 8.1, "HSE06": -0.9}, "d32_pm_per_V": {"r²SCAN+rVV10": -3.3, "r²SCAN": -2.8, "PBEsol": -3.1, "LDA": -5.1, "HSE06": -2.4}, "d15_pm_per_V": {"r²SCAN+rVV10": 0.5, "r²SCAN": -0.3, "PBEsol": 0.3, "LDA": 2.6, "HSE06": -0.7}, "d24_pm_per_V": {"r²SCAN+rVV10": 11.1, "r²SCAN": 11.0, "PBEsol": 12.1, "LDA": 13.8, "HSE06": 9.4}, "d33f_pm_per_V": {"r²SCAN+rVV10": -2.7, "r²SCAN": -2.22, "PBEsol": -2.66, "LDA": -2.46, "HSE06": -1.89}, "C11_C22_C33_GPa": {"r²SCAN+rVV10": [339, 364, 376], "r²SCAN": [327, 361, 374], "PBEsol": [329, 351, 363], "LDA": [333, 376, 386], "HSE06": [327, 372, 385]}, "C23_C13_C12_GPa": {"r²SCAN+rVV10": [132, 118, 144], "r²SCAN": [130, 109, 135], "PBEsol": [130, 117, 140], "LDA": [142, 132, 157], "HSE06": [131, 105, 132]}, "C44_C55_C66_GPa": {"r²SCAN+rVV10": [71, 68, 99], "r²SCAN": [70, 64, 96], "PBEsol": [67, 65, 95], "LDA": [67, 67, 100], "HSE06": [73, 64, 97]}, "Hill_bulk_and_shear_moduli_GPa": {"r²SCAN+rVV10": [207, 91], "r²SCAN": [200, 89], "PBEsol": [202, 87], "LDA": [217, 88], "HSE06": [201, 91]}, "gap_eV": {"r²SCAN+rVV10": 3.87, "r²SCAN": 3.93, "PBEsol": 3.46, "LDA": 3.44, "HSE06": 5.06}, "lattice_constants_A": {"r²SCAN+rVV10": [5.283, 5.101, 5.153], "r²SCAN": [5.298, 5.112, 5.166], "PBEsol": [5.268, 5.09, 5.139], "LDA": [5.22, 5.056, 5.101], "HSE06": [5.281, 5.098, 5.15]}, "what_explains_them_in_r²SCAN+rVV10": {"volume_per_cation_site_A3": 34.72, "density_g_per_cm3": 5.832, "by_element": {"Y": {"coordination": 6.8, "bond_A": 2.296, "bader_charge_e": 2.26, "mean_born_charge_e": 3.99, "shift_against_O_pm_per_MV_per_cm": 1.47, "shift_against_O_pm_per_percent_of_strain": -1.18}, "Zr": {"coordination": 6.5, "bond_A": 2.137, "bader_charge_e": 2.68, "mean_born_charge_e": 5.29, "shift_against_O_pm_per_MV_per_cm": 1.21, "shift_against_O_pm_per_percent_of_strain": -0.82}, "O": {"coordination": 3.3, "bond_A": 2.149, "bader_charge_e": -1.36, "mean_born_charge_e": -2.65}}, "largest_shear_stress_that_the_held_shape_leaves_GPa": 0.6, "anions'_mean_polar_shift_A": 0.242, "vacancies'_and_guest_anions'_sites": [{"what": "anion vacancy", "bonded_sites": ["Zr", "Zr", "Zr"], "nearest_dopant_A": 3.5, "nearest_vacancy_A": 7.0}, {"what": "anion vacancy", "bonded_sites": ["Zr", "Zr", "Zr"], "nearest_dopant_A": 4.4, "nearest_vacancy_A": 7.0}], "effective_polar_frequency_per_cm": 287, "ions'_part_of_the_permittivity_33": {"linear": 26.7, "between fields of ±1 MV/cm": 27.1}, "with_the_ions_clamped": {"e33_C_per_m2": 0.54, "C33_GPa": 413}, "ions'_part_of_e33_C_per_m2": {"linear": -1.56, "between strains of ±0.5%": -1.57}}}, "tetragonal (P4₂/nmc)": {"mean_static_permittivity": {"r²SCAN+rVV10": 34.8, "r²SCAN": 35.4, "PBEsol": 38.8, "LDA": 32.2, "HSE06": 33.8}, "static_permittivity's_principal_values": {"r²SCAN+rVV10": [27.3, 36.0, 41.3], "r²SCAN": [29.6, 35.8, 40.8], "PBEsol": [29.5, 38.7, 48.2], "LDA": [26.7, 34.2, 35.8], "HSE06": [30.4, 33.8, 37.4]}, "mean_optical_permittivity": {"r²SCAN+rVV10": 4.95, "r²SCAN": 4.92, "PBEsol": 5.4, "LDA": 5.4, "HSE06": 4.59}, "Hill_bulk_and_shear_moduli_GPa": {"r²SCAN+rVV10": [188, 69]}, "gap_eV": {"r²SCAN+rVV10": 4.44, "r²SCAN": 4.43, "PBEsol": 3.91, "LDA": 3.9, "HSE06": 5.59}, "lattice_constants_A": {"r²SCAN+rVV10": [5.126, 5.124, 5.156], "r²SCAN": [5.139, 5.139, 5.173], "PBEsol": [5.112, 5.11, 5.138], "LDA": [5.07, 5.066, 5.087], "HSE06": [5.123, 5.122, 5.152]}, "share_of_Hf_and_Zr_with_eight_bonds_of_those_that_vacancies_allow": {"r²SCAN+rVV10": 0.9, "r²SCAN": 0.86, "PBEsol": 0.9, "LDA": 0.95, "HSE06": 0.86}, "what_explains_them_in_r²SCAN+rVV10": {"volume_per_cation_site_A3": 33.86, "density_g_per_cm3": 5.98, "by_element": {"Y": {"coordination": 7.8, "bond_A": 2.331, "bader_charge_e": 2.27, "mean_born_charge_e": 3.98, "shift_against_O_pm_per_MV_per_cm": 0.65}, "Zr": {"coordination": 6.8, "bond_A": 2.156, "bader_charge_e": 2.69, "mean_born_charge_e": 5.39, "shift_against_O_pm_per_MV_per_cm": 0.92}, "O": {"coordination": 3.5, "bond_A": 2.174, "bader_charge_e": -1.36, "mean_born_charge_e": -2.69}}, "largest_shear_stress_that_the_held_shape_leaves_GPa": 0.7, "anions'_mean_tetragonal_shift_along_a_b_c_A": [0.07, 0.08, 0.16], "vacancies'_and_guest_anions'_sites": [{"what": "anion vacancy", "bonded_sites": ["Zr", "Zr", "Zr", "Zr"], "nearest_dopant_A": 4.2, "nearest_vacancy_A": 6.3}, {"what": "anion vacancy", "bonded_sites": ["Zr", "Zr", "Zr", "Zr"], "nearest_dopant_A": 4.2, "nearest_vacancy_A": 6.3}], "effective_polar_frequency_per_cm": 243, "ions'_part_of_the_permittivity_33": {"linear": 22.8, "between fields of ±1 MV/cm": 23.0}}}, "monoclinic (P2₁/c)": {"mean_static_permittivity": {"r²SCAN+rVV10": 19.3, "r²SCAN": 19.8, "PBEsol": 20.2, "LDA": 19.0, "HSE06": 19.0}, "static_permittivity's_principal_values": {"r²SCAN+rVV10": [16.6, 19.8, 21.5], "r²SCAN": [17.1, 20.3, 21.9], "PBEsol": [17.4, 20.7, 22.5], "LDA": [16.4, 19.4, 21.1], "HSE06": [16.6, 19.4, 21.0]}, "mean_optical_permittivity": {"r²SCAN+rVV10": 4.7, "r²SCAN": 4.68, "PBEsol": 5.1, "LDA": 5.1, "HSE06": 4.36}, "Hill_bulk_and_shear_moduli_GPa": {"r²SCAN+rVV10": [181, 85]}, "gap_eV": {"r²SCAN+rVV10": 3.96, "r²SCAN": 4.0, "PBEsol": 3.51, "LDA": 3.48, "HSE06": 5.13}, "lattice_constants_A": {"r²SCAN+rVV10": [5.329, 5.178, 5.237], "r²SCAN": [5.355, 5.198, 5.24], "PBEsol": [5.324, 5.175, 5.222], "LDA": [5.274, 5.134, 5.187], "HSE06": [5.343, 5.192, 5.219]}, "what_explains_them_in_r²SCAN+rVV10": {"angles_deg": [90.0, 90.0, 98.9], "volume_per_cation_site_A3": 35.7, "density_g_per_cm3": 5.672, "by_element": {"Y": {"coordination": 6.6, "bond_A": 2.278, "bader_charge_e": 2.24, "mean_born_charge_e": 3.95, "shift_against_O_pm_per_MV_per_cm": 0.55}, "Zr": {"coordination": 6.5, "bond_A": 2.136, "bader_charge_e": 2.67, "mean_born_charge_e": 5.22, "shift_against_O_pm_per_MV_per_cm": 0.59}, "O": {"coordination": 3.4, "bond_A": 2.148, "bader_charge_e": -1.35, "mean_born_charge_e": -2.61}}, "largest_shear_stress_that_the_held_shape_leaves_GPa": 0.5, "vacancies'_and_guest_anions'_sites": [{"what": "anion vacancy", "bonded_sites": ["Y", "Zr", "Zr"], "nearest_dopant_A": 2.1, "nearest_vacancy_A": 5.5}, {"what": "anion vacancy", "bonded_sites": ["Zr", "Zr", "Zr"], "nearest_dopant_A": 3.6, "nearest_vacancy_A": 5.5}], "effective_polar_frequency_per_cm": 338, "ions'_part_of_the_permittivity_33": {"linear": 15.1, "between fields of ±1 MV/cm": 15.1}}}}, "changes": {"from": "ZrO2, stress-free", "the polar phase's mean static permittivity": {"r²SCAN+rVV10": 0.8, "r²SCAN": 0.3, "PBEsol": 0.4, "LDA": 3.7, "HSE06": 0.2, "methods_agree_on_the_sign": "too close to tell"}, "the polar phase's e33, in C/m²": {"r²SCAN+rVV10": 0.64, "r²SCAN": 0.64, "PBEsol": 0.59, "LDA": 0.82, "HSE06": 0.68, "methods_agree_on_the_sign": "yes"}, "the polar phase's d33 with its plane clamped, in pm/V": {"r²SCAN+rVV10": 1.73, "r²SCAN": 1.68, "PBEsol": 1.63, "LDA": 2.3, "HSE06": 1.67, "methods_agree_on_the_sign": "yes"}, "the tetragonal phase's mean static permittivity": {"r²SCAN+rVV10": -13.9, "r²SCAN": -21.4, "PBEsol": -12.7, "LDA": -8.0, "HSE06": -18.5, "methods_agree_on_the_sign": "yes"}, "the monoclinic phase's mean static permittivity": {"r²SCAN+rVV10": -0.5, "r²SCAN": -0.3, "PBEsol": -0.4, "LDA": -0.5, "HSE06": -0.2, "methods_agree_on_the_sign": "too close to tell"}}, "r²SCAN+rVV10_structure_of_the_polar_phase": {"cell_A": [[10.565, 0.0, 0.0], [0.0, 10.203, 0.0], [0.0, 0.0, 10.306]], "fractional_positions": {"Y": "0.9905 0.9941 0.9933; 0.7625 0.4903 0.7417; 0.4938 0.4885 0.4957; 0.5121 0.2547 0.2472", "Zr": "0.9809 0.9952 0.4999; 0.9957 0.7655 0.7436; 0.0126 0.7604 0.2473; 0.9853 0.4953 0.0009; 0.9897 0.4949 0.4958; 0.0159 0.2601 0.7493; 0.0170 0.2610 0.2477; 0.7609 0.9970 0.7502; 0.7659 0.9919 0.2491; 0.7342 0.7619 0.0015; 0.7300 0.7596 0.4987; 0.7661 0.4938 0.2471; 0.7383 0.2629 0.0007; 0.7545 0.2594 0.4822; 0.4861 0.9955 0.0029; 0.4710 0.9678 0.4942; 0.5171 0.7586 0.7582; 0.5153 0.7528 0.2476; 0.4819 0.4950 0.0050; 0.5134 0.2607 0.7687; 0.2654 0.9891 0.7519; 0.2638 0.9936 0.2559; 0.2439 0.7664 0.0164; 0.2273 0.7527 0.5068; 0.2746 0.4735 0.7398; 0.2643 0.4925 0.2549; 0.2335 0.2619 0.0074; 0.2364 0.2534 0.4981", "O": "0.8581 0.8582 0.8696; 0.8741 0.8588 0.6201; 0.8626 0.8611 0.3741; 0.8819 0.8548 0.1267; 0.9462 0.5970 0.8259; 0.8249 0.5963 0.5581; 0.9344 0.5951 0.3181; 0.8204 0.5954 0.0690; 0.8743 0.3516 0.8749; 0.8955 0.3577 0.6156; 0.8749 0.3637 0.3681; 0.8850 0.3616 0.1241; 0.9306 0.0911 0.8052; 0.8086 0.0921 0.5731; 0.9256 0.1030 0.3329; 0.8181 0.1022 0.0837; 0.6132 0.8985 0.8766; 0.6213 0.9082 0.6246; 0.6091 0.8826 0.3751; 0.6339 0.8973 0.1260; 0.6727 0.6629 0.8334; 0.5798 0.6595 0.5925; 0.6806 0.6566 0.3248; 0.5675 0.6618 0.0735; 0.6090 0.3981 0.8746; 0.6308 0.3373 0.6178; 0.6355 0.3916 0.3691; 0.6367 0.4000 0.1178; 0.6807 0.1607 0.8212; 0.6723 0.1388 0.3447; 0.5715 0.1611 0.0577; 0.3645 0.8627 0.8820; 0.3741 0.8481 0.6296; 0.3603 0.8471 0.3798; 0.3860 0.8621 0.1312; 0.4035 0.6044 0.8328; 0.3154 0.5921 0.5805; 0.4303 0.5912 0.3138; 0.3183 0.5990 0.0793; 0.3692 0.3548 0.8784; 0.3828 0.3475 0.6344; 0.3594 0.3565 0.3778; 0.3776 0.3666 0.1218; 0.4306 0.0905 0.8243; 0.3347 0.0940 0.5828; 0.4223 0.0819 0.3388; 0.3232 0.0994 0.0847; 0.1249 0.8508 0.8674; 0.1271 0.8966 0.6244; 0.1102 0.8930 0.3761; 0.1408 0.8929 0.1290; 0.0730 0.6517 0.5929; 0.1768 0.6550 0.3336; 0.0744 0.6604 0.0704; 0.1250 0.4010 0.8713; 0.1387 0.3874 0.6204; 0.1167 0.3910 0.3739; 0.1333 0.4008 0.1251; 0.1762 0.1471 0.8349; 0.0721 0.1545 0.5744; 0.1780 0.1552 0.3280; 0.0748 0.1678 0.0808"}}, "notes_on_the_results": {"doubts": ["Of two searches for the stress-free polar phase, before any neutral vacancy was added, the less distorted cell was kept, which lay 15% of the way to another phase or variant. The other, at 28%, was 20 meV per formula unit lower in r²SCAN+rVV10."]}, "run_times": ["one phase's search with PET-MAD, and its r²SCAN+rVV10 relaxations in our DFT code, 3 runs (94 atoms): 1,100 to 1,685 s each on 4 vCPUs (AMD EPYC).", "one phase's search with PET-MAD, and its r²SCAN+rVV10 relaxations in our DFT code, 3 runs (94 atoms): 1,841 to 2,904 s each on 8 vCPUs (AMD EPYC).", "r²SCAN+rVV10 relaxations and responses to fields and strains, for 3 phases, in our DFT code (94 atoms): 1,754 s on 16 vCPUs (AMD EPYC).", "the phases relaxed again in r²SCAN, in our DFT code, with steps from PET-MAD (94 atoms): 89 s on 8 vCPUs (AMD EPYC).", "r²SCAN relaxations and responses to fields and strains, for 3 phases, in our DFT code (94 atoms): 967 s on 16 vCPUs (AMD EPYC).", "the phases relaxed again in PBEsol, in our DFT code, with steps from PET-MAD (94 atoms): 83 s on 8 vCPUs (AMD EPYC).", "PBEsol relaxations and responses to fields and strains, for 3 phases, in our DFT code (94 atoms): 665 s on 16 vCPUs (AMD EPYC).", "the phases relaxed again in LDA, in our DFT code, with steps from PET-MAD (94 atoms): 119 s on 8 vCPUs (AMD EPYC).", "LDA relaxations and responses to fields and strains, for 3 phases, in our DFT code (94 atoms): 607 s on 16 vCPUs (AMD EPYC).", "HSE06 relaxations and responses to fields and strains, for 3 phases, in our DFT code (94 atoms): 305 s on one H200."]}